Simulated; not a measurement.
{"formula": "KSc(SO4)2", "space_group": "P-3m1", "property": "electronic permittivity and Born charges", "method": {"name": "HSE06 perturbation theory, with the ions held, on the structure from r²SCAN", "program": "dft", "known_error": "In our tests of HSE06 on 19 crystals without moments, the electronic permittivity was typically 2% from the measured one, and at worst 35% too low."}, "notes": ["The indices and the reflectance, at normal incidence, hold well below the gap and above the vibrations, and the polarisability is by Clausius and Mossotti's relation. A single permittivity is a mean over directions, and the single index and the reflectance follow from the mean electronic permittivity. The principal indices are listed lowest first, and the birefringence is their spread.", "Tensors have x along a and y in the plane of a and b, and a Born tensor is that of the atom at its site's listed position, with a row for each direction of the field. An element's sites are numbered in the structure's order.", "The remaining notes are on the crystal's structure and ground state.", "The gap in r²SCAN is typically 20 to 30% too narrow, by our tests."], "caution": "Some of these results are doubtful; see the notes after them.", "structure": {"cell": {"a": 5.244, "c": 7.539}, "sites": [["K", "1a", 0, 0, 0], ["Sc", "1b", 0, 0, 0.5], ["S", "2d", "1/3", "2/3", 0.2626], ["O", "2d", "1/3", "2/3", 0.0712], ["O", "6i", 0.1805, 0.8195, 0.3323]], "relaxed_in": "r²SCAN", "starting_structure": "a calculated one from the Materials Cloud three-dimensional crystals database, as copied in the data set Massive Atomic Diversity"}, "values": {"electronic_permittivity": 2.42, "refractive_index": 1.56, "principal_refractive_indices": [1.535, 1.566, 1.566], "birefringence": 0.031, "reflectance_below_the_gap": 0.047, "electronic_polarisability_Å3_per_formula_unit": 13.8, "electronic_permittivity_tensor": [[2.45, 0, 0], [0, 2.45, 0], [0, 0, 2.36]], "born_charges_e": [{"site": "K", "mean": 1.22, "tensor": [[1.19, 0, 0], [0, 1.19, 0], [0, 0, 1.29]]}, {"site": "Sc", "mean": 4.3, "tensor": [[4.53, 0, 0], [0, 4.53, 0], [0, 0, 3.84]]}, {"site": "S", "mean": 4.11, "tensor": [[4.32, 0, 0], [0, 4.32, 0], [0, 0, 3.68]]}, {"site": "O1", "mean": -1.33, "tensor": [[-1.02, 0, 0], [0, -1.02, 0], [0, 0, -1.95]]}, {"site": "O2", "mean": -1.85, "tensor": [[-2.6, 0.95, 0.94], [0.95, -1.51, -0.54], [0.69, -0.4, -1.43]]}]}, "measured": ["Measured on KSc(SO4)2 (phase not stated): refractive index 1.528 (single crystal, at 589 nm, in the basal plane, crystals regarded as uniaxial positive)."], "ground_state": {"method": "r²SCAN", "program": "dft", "energy_above_hull_meV_per_atom": 13, "magnetic_order": "none"}, "notes_on_the_results": {"notes": ["The structure's stability wasn't tested in HSE06. In r²SCAN a vibration at Γ is imaginary, at 79i cm⁻¹.", "The remaining notes are on the crystal's structure and ground state.", "The crystal lies 13 meV per atom above another structure of this formula, one from the Materials Project in space group C2/m."]}, "run_times": {"this_property": ["HSE06 single point (12 atoms, 18 k-points): 6 s on 16 vCPUs (AMD EPYC).", "HSE06 DFPT permittivity and Born charges with their ground state (12 atoms, 18 k-points, further k-points of its own for the field's response): 26 s on 16 vCPUs (AMD EPYC).", "Together these used 8.5 vCPU-minutes."]}}